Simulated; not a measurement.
{"series": "Wet etching of Si(OH)₂F–CH₂SiH₃, with 3 further water molecules", "what_changes": "the etchant", "about": "These values are gathered from the members' own records, and the series may have further members that aren't given here. A pair of members is compared in the methods that have both. The methods disagree on it if two put it in opposite orders, each by more than any stated margin, and it's otherwise too close to tell if one is within that margin. Signs are counted likewise. A percentage is null where the mean size is within the margin. Agreement between methods doesn't show that they're right.", "quantities": [{"quantity": "the free-energy barrier at 25 °C, in kJ/mol, as the largest rise from the separate reactants, their complex or an intermediate", "methods_and_checks": ["Each cluster is a free molecule, whose name gives the bond that breaks after a dash, or as atoms 1 and 2 of its SMILES, and one step's rate isn't a film's etch rate. The functionals' values are def2-TZVPD single points by PySCF 2.15.1, in SMD water unless another continuum is named, on B3LYP-D4's structures, which a learned potential proposed, and with B3LYP-D4's vibrations. Any CCSD(T) is Psi4 1.11's DLPNO, with MP2's correction to the basis limit and ωB97M-V's solvation. The separate reactants are the cluster alone, and the etchant with its waters, each at 1 mol/L but for water, which is pure. Every method's barrier is along the path whose top is the lowest found by ωB97M-V, though it may start from a minimum beside that path, and every method's highest free energy is on that same path, which needn't be the lowest by the other methods. These calculations missed their check against measurements. ωB97M-V's barriers are 13 kJ/mol (17%) off on average for molecules in water, and order 49 of 53 clearly different pairs rightly, but its differences are about as far off as the measured ones are large. Against films' etch rates it's 27 kJ/mol (30%) off for Si, Ge and their compounds, and 44 (54%) too low for metals' oxides. It orders only 24 of 35 clear pairs of films rightly, and wrongly makes nitride faster than silica in dilute HF, and Ge slower than Si in H₂O₂.", {"for": ["OH⁻", "H₃O⁺ (hydrolysis)", "water, helped by NH₃", "water, helped by ethylenediamine", "OH⁻ with N(CH₃)₄⁺"], "about": "Water's own path also runs in such a bath, so a barrier above water's doesn't mean that this etchant slows the step."}, {"for": ["H₃O⁺ (hydrolysis)"], "about": "H₃O⁺ has to stay beside the bond, and one of its own few waters attacks, so its barrier is probably higher than in a bath. "}, {"for": ["two HF", "HF with H₃O⁺", "F⁻ with NH₄⁺", "OH⁻ with N(CH₃)₄⁺", "H₂O₂ with F⁻, as an oxidant", "H₂SO₅, as an oxidant"], "about": "The etchant's parts start together, and the cost of bringing them together from a dilute bath is left out."}, {"for": ["H₂O₂, as an oxidant", "HO₂⁻, as an oxidant", "peracetic acid, as an oxidant", "H₂O₂ with F⁻, as an oxidant", "H₂SO₅, as an oxidant"], "about": "In our oxidations by peroxides, ωB97M-V is on average 14 kJ/mol (about 12% of the barrier) above CCSD(T) at 100 highest saddles whose O–O is over 1.7 Å, by up to 49, but on average level with it at 292 shorter ones. So a barrier with a long O–O is probably too high, and its choice between two mechanisms with unlike O–O lengths is unreliable."}, {"for": ["H₂O₂, as an oxidant", "HO₂⁻, as an oxidant", "peracetic acid, as an oxidant", "H₂O₂ with F⁻, as an oxidant", "H₂SO₅, as an oxidant"], "about": "The products' complex is the lowest oxidised form that was found, which may lie further steps beyond the last saddle."}], "members": [{"member": "water", "note": "Associative.", "ωB97M-V": 171.8, "PBE0-D3(BJ)": 165.7, "r²SCAN-D4": 152.6, "LC-ωPBE-D3(BJ)": 171.5, "CCSD(T)": 184.9, "ωB97M-V in C-PCM": 176.5}, {"member": "OH⁻", "note": "Associative.", "ωB97M-V": 115.1, "PBE0-D3(BJ)": 116.3, "r²SCAN-D4": 114.1, "LC-ωPBE-D3(BJ)": 127.7, "CCSD(T)": 116.3, "ωB97M-V in C-PCM": 109.0}, {"member": "H₃O⁺ (hydrolysis)", "note": "Direct.", "PBE0-D3(BJ)": 169.2, "r²SCAN-D4": 160.5, "LC-ωPBE-D3(BJ)": 176.9, "CCSD(T)": 178.1, "ωB97M-V in C-PCM": 169.7}, {"member": "HF", "note": "Direct.", "ωB97M-V": 152.7, "PBE0-D3(BJ)": 155.4, "r²SCAN-D4": 138.7, "LC-ωPBE-D3(BJ)": 155.8, "CCSD(T)": 162.8, "ωB97M-V in C-PCM": 162.7}, {"member": "F⁻", "note": "Associative.", "ωB97M-V": 143.5, "PBE0-D3(BJ)": 142.0, "r²SCAN-D4": 130.6, "LC-ωPBE-D3(BJ)": 162.8, "CCSD(T)": 144.7, "ωB97M-V in C-PCM": 132.7}, {"member": "HF₂⁻", "note": "Associative.", "ωB97M-V": 144.8, "PBE0-D3(BJ)": 147.1, "r²SCAN-D4": 127.9, "LC-ωPBE-D3(BJ)": 152.9, "CCSD(T)": 154.5, "ωB97M-V in C-PCM": 148.9}, {"member": "two HF", "note": "Associative. Its zero leaves out the coming together of HF and HF from a dilute bath, whose free energy is +4 kJ/mol by ωB97M-V at 1 mol/L, from three waters round each. Its record lists a doubt.", "ωB97M-V": 137.6, "PBE0-D3(BJ)": 143.8, "r²SCAN-D4": 123.0, "LC-ωPBE-D3(BJ)": 144.7, "ωB97M-V in C-PCM": 143.5}, {"member": "HF with H₃O⁺", "note": "Associative. Its zero leaves out the coming together of HF and H₃O⁺ from a dilute bath, whose free energy is +21 kJ/mol by ωB97M-V at 1 mol/L, from three waters round each.", "ωB97M-V": 149.2, "PBE0-D3(BJ)": 152.1, "r²SCAN-D4": 138.0, "LC-ωPBE-D3(BJ)": 154.7, "ωB97M-V in C-PCM": 152.8}, {"member": "F⁻ with NH₄⁺", "note": "Associative. Its zero leaves out the coming together of F⁻ and NH₄⁺ from a dilute bath, whose free energy is −6 kJ/mol by ωB97M-V at 1 mol/L, from three waters round each.", "ωB97M-V": 160.5, "PBE0-D3(BJ)": 153.8, "r²SCAN-D4": 149.6, "LC-ωPBE-D3(BJ)": 178.7, "ωB97M-V in C-PCM": 149.5}, {"member": "H₃PO₄", "note": "Associative.", "ωB97M-V": 165.1, "PBE0-D3(BJ)": 150.3, "r²SCAN-D4": 141.8, "LC-ωPBE-D3(BJ)": 158.3, "ωB97M-V in C-PCM": 159.8}, {"member": "water, helped by NH₃", "note": "Associative.", "ωB97M-V": 127.7, "PBE0-D3(BJ)": 121.4, "r²SCAN-D4": 116.1, "LC-ωPBE-D3(BJ)": 137.2, "ωB97M-V in C-PCM": 130.1}, {"member": "water, helped by ethylenediamine", "note": "Associative.", "ωB97M-V": 119.1, "PBE0-D3(BJ)": 119.3, "r²SCAN-D4": 116.0, "LC-ωPBE-D3(BJ)": 125.1, "ωB97M-V in C-PCM": 124.8}, {"member": "OH⁻ with N(CH₃)₄⁺", "note": "Associative. Its zero leaves out the coming together of C₄H₁₂N⁺ and OH⁻ from a dilute bath, whose free energy is +6 kJ/mol by ωB97M-V at 1 mol/L, from three waters round each.", "ωB97M-V": 114.6, "PBE0-D3(BJ)": 118.5, "r²SCAN-D4": 115.2, "LC-ωPBE-D3(BJ)": 128.3, "ωB97M-V in C-PCM": 110.3}, {"member": "NH₂O⁻", "note": "Associative. Its record lists a doubt.", "ωB97M-V": 137.9, "PBE0-D3(BJ)": 145.7, "r²SCAN-D4": 133.4, "LC-ωPBE-D3(BJ)": 143.7, "ωB97M-V in C-PCM": 142.2}, {"member": "H₂O₂, as an oxidant", "note": "Oxidation in several steps.", "ωB97M-V": 143.9, "PBE0-D3(BJ)": 128.8, "r²SCAN-D4": 90.6, "LC-ωPBE-D3(BJ)": 167.9, "ωB97M-V in C-PCM": 144.1}, {"member": "HO₂⁻, as an oxidant", "note": "Oxidation in several steps.", "ωB97M-V": 127.6, "PBE0-D3(BJ)": 113.8, "r²SCAN-D4": 69.3, "LC-ωPBE-D3(BJ)": 159.4, "CCSD(T)": 102.4, "ωB97M-V in C-PCM": 130.4}, {"member": "peracetic acid, as an oxidant", "note": "Oxidation in several steps.", "ωB97M-V": 151.2, "PBE0-D3(BJ)": 130.0, "r²SCAN-D4": 88.4, "LC-ωPBE-D3(BJ)": 175.4, "ωB97M-V in C-PCM": 157.6}, {"member": "H₂O₂ with F⁻, as an oxidant", "note": "Oxidation in several steps. Its zero leaves out the coming together of F⁻ and H₂O₂ from a dilute bath, whose free energy is −6 kJ/mol by ωB97M-V at 1 mol/L, from three waters round each.", "ωB97M-V": 158.4, "PBE0-D3(BJ)": 140.5, "r²SCAN-D4": 93.8, "LC-ωPBE-D3(BJ)": 186.9, "ωB97M-V in C-PCM": 151.7}, {"member": "H₂SO₅, as an oxidant", "note": "Oxidation in several steps. Its zero leaves out the coming together of HSO₅⁻ and H₃O⁺ from a dilute bath, whose free energy is +20 kJ/mol by ωB97M-V at 1 mol/L, from three waters round each.", "ωB97M-V": 141.0, "PBE0-D3(BJ)": 117.5, "r²SCAN-D4": 80.9, "LC-ωPBE-D3(BJ)": 158.1, "ωB97M-V in C-PCM": 147.5}]}, {"quantity": "the path's highest free energy above the separate reactants at 25 °C, in kJ/mol", "methods_and_checks": ["Each cluster is a free molecule, whose name gives the bond that breaks after a dash, or as atoms 1 and 2 of its SMILES, and one step's rate isn't a film's etch rate. The functionals' values are def2-TZVPD single points by PySCF 2.15.1, in SMD water unless another continuum is named, on B3LYP-D4's structures, which a learned potential proposed, and with B3LYP-D4's vibrations. Any CCSD(T) is Psi4 1.11's DLPNO, with MP2's correction to the basis limit and ωB97M-V's solvation. The separate reactants are the cluster alone, and the etchant with its waters, each at 1 mol/L but for water, which is pure. Every method's barrier is along the path whose top is the lowest found by ωB97M-V, though it may start from a minimum beside that path, and every method's highest free energy is on that same path, which needn't be the lowest by the other methods. These calculations missed their check against measurements. ωB97M-V's barriers are 13 kJ/mol (17%) off on average for molecules in water, and order 49 of 53 clearly different pairs rightly, but its differences are about as far off as the measured ones are large. Against films' etch rates it's 27 kJ/mol (30%) off for Si, Ge and their compounds, and 44 (54%) too low for metals' oxides. It orders only 24 of 35 clear pairs of films rightly, and wrongly makes nitride faster than silica in dilute HF, and Ge slower than Si in H₂O₂.", {"for": ["OH⁻", "H₃O⁺ (hydrolysis)", "water, helped by NH₃", "water, helped by ethylenediamine", "OH⁻ with N(CH₃)₄⁺"], "about": "Water's own path also runs in such a bath, so a barrier above water's doesn't mean that this etchant slows the step."}, {"for": ["H₃O⁺ (hydrolysis)"], "about": "H₃O⁺ has to stay beside the bond, and one of its own few waters attacks, so its barrier is probably higher than in a bath. "}, {"for": ["two HF", "HF with H₃O⁺", "F⁻ with NH₄⁺", "OH⁻ with N(CH₃)₄⁺", "H₂O₂ with F⁻, as an oxidant", "H₂SO₅, as an oxidant"], "about": "The etchant's parts start together, and the cost of bringing them together from a dilute bath is left out."}, {"for": ["H₂O₂, as an oxidant", "HO₂⁻, as an oxidant", "peracetic acid, as an oxidant", "H₂O₂ with F⁻, as an oxidant", "H₂SO₅, as an oxidant"], "about": "In our oxidations by peroxides, ωB97M-V is on average 14 kJ/mol (about 12% of the barrier) above CCSD(T) at 100 highest saddles whose O–O is over 1.7 Å, by up to 49, but on average level with it at 292 shorter ones. So a barrier with a long O–O is probably too high, and its choice between two mechanisms with unlike O–O lengths is unreliable."}, {"for": ["H₂O₂, as an oxidant", "HO₂⁻, as an oxidant", "peracetic acid, as an oxidant", "H₂O₂ with F⁻, as an oxidant", "H₂SO₅, as an oxidant"], "about": "The products' complex is the lowest oxidised form that was found, which may lie further steps beyond the last saddle."}], "members": [{"member": "water", "ωB97M-V": 171.8, "PBE0-D3(BJ)": 165.7, "r²SCAN-D4": 152.6, "LC-ωPBE-D3(BJ)": 171.5, "CCSD(T)": 184.9, "ωB97M-V in C-PCM": 176.5}, {"member": "OH⁻", "ωB97M-V": 94.3, "PBE0-D3(BJ)": 95.0, "r²SCAN-D4": 89.1, "LC-ωPBE-D3(BJ)": 111.5, "CCSD(T)": 95.5, "ωB97M-V in C-PCM": 86.0}, {"member": "H₃O⁺ (hydrolysis)", "PBE0-D3(BJ)": 169.2, "r²SCAN-D4": 160.5, "LC-ωPBE-D3(BJ)": 176.9, "CCSD(T)": 178.1, "ωB97M-V in C-PCM": 169.7}, {"member": "HF", "ωB97M-V": 152.7, "PBE0-D3(BJ)": 155.4, "r²SCAN-D4": 138.7, "LC-ωPBE-D3(BJ)": 155.8, "CCSD(T)": 162.8, "ωB97M-V in C-PCM": 162.7}, {"member": "F⁻", "ωB97M-V": 143.5, "PBE0-D3(BJ)": 142.0, "r²SCAN-D4": 130.6, "LC-ωPBE-D3(BJ)": 162.8, "CCSD(T)": 144.7, "ωB97M-V in C-PCM": 132.7}, {"member": "HF₂⁻", "ωB97M-V": 144.8, "PBE0-D3(BJ)": 147.1, "r²SCAN-D4": 127.9, "LC-ωPBE-D3(BJ)": 152.9, "CCSD(T)": 154.5, "ωB97M-V in C-PCM": 148.9}, {"member": "two HF", "ωB97M-V": 137.6, "PBE0-D3(BJ)": 143.8, "r²SCAN-D4": 123.0, "LC-ωPBE-D3(BJ)": 144.7, "ωB97M-V in C-PCM": 143.5}, {"member": "HF with H₃O⁺", "ωB97M-V": 149.2, "PBE0-D3(BJ)": 152.1, "r²SCAN-D4": 138.0, "LC-ωPBE-D3(BJ)": 154.7, "ωB97M-V in C-PCM": 152.8}, {"member": "F⁻ with NH₄⁺", "ωB97M-V": 160.5, "PBE0-D3(BJ)": 153.8, "r²SCAN-D4": 149.6, "LC-ωPBE-D3(BJ)": 178.7, "ωB97M-V in C-PCM": 149.5}, {"member": "H₃PO₄", "ωB97M-V": 165.1, "PBE0-D3(BJ)": 150.3, "r²SCAN-D4": 141.8, "LC-ωPBE-D3(BJ)": 158.3, "ωB97M-V in C-PCM": 159.8}, {"member": "water, helped by NH₃", "ωB97M-V": 127.7, "PBE0-D3(BJ)": 121.4, "r²SCAN-D4": 116.1, "LC-ωPBE-D3(BJ)": 137.2, "ωB97M-V in C-PCM": 130.1}, {"member": "water, helped by ethylenediamine", "ωB97M-V": 119.1, "PBE0-D3(BJ)": 112.6, "r²SCAN-D4": 106.2, "LC-ωPBE-D3(BJ)": 122.7, "ωB97M-V in C-PCM": 124.8}, {"member": "OH⁻ with N(CH₃)₄⁺", "ωB97M-V": 86.5, "PBE0-D3(BJ)": 89.4, "r²SCAN-D4": 85.8, "LC-ωPBE-D3(BJ)": 102.8, "ωB97M-V in C-PCM": 78.1}, {"member": "NH₂O⁻", "ωB97M-V": 110.6, "PBE0-D3(BJ)": 113.8, "r²SCAN-D4": 102.3, "LC-ωPBE-D3(BJ)": 118.6, "ωB97M-V in C-PCM": 111.2}, {"member": "H₂O₂, as an oxidant", "ωB97M-V": 143.9, "PBE0-D3(BJ)": 128.8, "r²SCAN-D4": 90.6, "LC-ωPBE-D3(BJ)": 167.9, "ωB97M-V in C-PCM": 144.1}, {"member": "HO₂⁻, as an oxidant", "ωB97M-V": 123.8, "PBE0-D3(BJ)": 105.5, "r²SCAN-D4": 58.6, "LC-ωPBE-D3(BJ)": 158.8, "CCSD(T)": 99.5, "ωB97M-V in C-PCM": 120.3}, {"member": "peracetic acid, as an oxidant", "ωB97M-V": 151.2, "PBE0-D3(BJ)": 130.0, "r²SCAN-D4": 88.4, "LC-ωPBE-D3(BJ)": 175.4, "ωB97M-V in C-PCM": 157.6}, {"member": "H₂O₂ with F⁻, as an oxidant", "ωB97M-V": 158.4, "PBE0-D3(BJ)": 140.5, "r²SCAN-D4": 93.8, "LC-ωPBE-D3(BJ)": 186.9, "ωB97M-V in C-PCM": 151.7}, {"member": "H₂SO₅, as an oxidant", "ωB97M-V": 141.0, "PBE0-D3(BJ)": 117.5, "r²SCAN-D4": 80.9, "LC-ωPBE-D3(BJ)": 158.1, "ωB97M-V in C-PCM": 147.5}]}, {"quantity": "the free energy of the whole reaction with the neutral reagent, between separate molecules with no explicit water at 25 °C, in kJ/mol", "methods_and_checks": ["Each cluster is a free molecule, whose name gives the bond that breaks after a dash, or as atoms 1 and 2 of its SMILES, and one step's rate isn't a film's etch rate. The functionals' values are def2-TZVPD single points by PySCF 2.15.1, in SMD water unless another continuum is named, on B3LYP-D4's structures, which a learned potential proposed, and with B3LYP-D4's vibrations. Any CCSD(T) is Psi4 1.11's DLPNO, with MP2's correction to the basis limit and ωB97M-V's solvation. The separate reactants are the cluster alone, and the etchant with its waters, each at 1 mol/L but for water, which is pure.", "Against eight measured equilibria, ωB97M-V's net reactions are 28 kJ/mol (109%) too favourable for the four in which HF replaces a borate's OH, and 6 (47%) off on average for the rest.", {"for": ["HF"], "about": "Against the NBS tables (Wagman et al., J. Phys. Chem. Ref. Data 11, Suppl. 2, 1982), ωB97M-V in SMD hydrates a lone HF 14 kJ/mol (43%) too weakly, and a water 4 kJ/mol (16%) too strongly, which by itself makes the side with HF too high."}], "members": [{"member": "water", "ωB97M-V": -90.7, "PBE0-D3(BJ)": -85.3, "r²SCAN-D4": -95.6, "LC-ωPBE-D3(BJ)": -84.2, "CCSD(T)": -92.0, "ωB97M-V in C-PCM": -96.8}, {"member": "HF", "ωB97M-V": -119.5, "PBE0-D3(BJ)": -113.0, "r²SCAN-D4": -127.0, "LC-ωPBE-D3(BJ)": -111.5, "CCSD(T)": -122.2, "ωB97M-V in C-PCM": -123.0}, {"member": "H₃PO₄", "ωB97M-V": -77.2, "PBE0-D3(BJ)": -72.2, "r²SCAN-D4": -81.2, "LC-ωPBE-D3(BJ)": -72.9, "CCSD(T)": -80.3, "ωB97M-V in C-PCM": -82.3}, {"member": "H₂O₂, as an oxidant", "ωB97M-V": -299.1, "PBE0-D3(BJ)": -292.4, "r²SCAN-D4": -296.7, "LC-ωPBE-D3(BJ)": -296.1, "CCSD(T)": -308.5, "ωB97M-V in C-PCM": -300.7}, {"member": "peracetic acid, as an oxidant", "ωB97M-V": -302.4, "PBE0-D3(BJ)": -293.4, "r²SCAN-D4": -290.5, "LC-ωPBE-D3(BJ)": -300.5, "CCSD(T)": -309.1, "ωB97M-V in C-PCM": -302.1}, {"member": "H₂SO₅, as an oxidant", "ωB97M-V": -321.3, "PBE0-D3(BJ)": -314.5, "r²SCAN-D4": -311.3, "LC-ωPBE-D3(BJ)": -321.9, "CCSD(T)": -328.3, "ωB97M-V in C-PCM": -321.9}], "agreement": {"margin": 4.0, "all methods": {"on_each_member's_sign": {"agree": 6, "disagree": 0}, "on_each_pair's_order": {"agree": 14, "disagree": 1}}, "PBE0-D3(BJ) against ωB97M-V": {"on_each_member's_sign": {"agree": 6, "disagree": 0}, "on_each_pair's_order": {"agree": 14, "disagree": 0, "too_close_to_tell": 1}, "mean_difference": 6.57, "mean_absolute_difference_as_percent_of_the_mean_size": 3.3, "mean_absolute_difference_in_changes_between_members_as_percent_of_their_mean_size": 1.2}, "r²SCAN-D4 against ωB97M-V": {"on_each_member's_sign": {"agree": 6, "disagree": 0}, "on_each_pair's_order": {"agree": 14, "disagree": 0, "too_close_to_tell": 1}, "mean_difference": 1.32, "mean_absolute_difference_as_percent_of_the_mean_size": 3.4, "mean_absolute_difference_in_changes_between_members_as_percent_of_their_mean_size": 7.3}, "LC-ωPBE-D3(BJ) against ωB97M-V": {"on_each_member's_sign": {"agree": 6, "disagree": 0}, "on_each_pair's_order": {"agree": 14, "disagree": 0, "too_close_to_tell": 1}, "mean_difference": 3.85, "mean_absolute_difference_as_percent_of_the_mean_size": 2.0, "mean_absolute_difference_in_changes_between_members_as_percent_of_their_mean_size": 2.9}, "CCSD(T) against ωB97M-V": {"on_each_member's_sign": {"agree": 6, "disagree": 0}, "on_each_pair's_order": {"agree": 14, "disagree": 0, "too_close_to_tell": 1}, "mean_difference": -5.03, "mean_absolute_difference_as_percent_of_the_mean_size": 2.5, "mean_absolute_difference_in_changes_between_members_as_percent_of_their_mean_size": 2.8}, "ωB97M-V in C-PCM against ωB97M-V": {"on_each_member's_sign": {"agree": 6, "disagree": 0}, "on_each_pair's_order": {"agree": 14, "disagree": 0, "too_close_to_tell": 1}, "mean_difference": -2.77, "mean_absolute_difference_as_percent_of_the_mean_size": 1.4, "mean_absolute_difference_in_changes_between_members_as_percent_of_their_mean_size": 2.3}}}]}